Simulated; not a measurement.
{"material": "P3₁21 GeO₂(10-10) on Fm-3m Pt(111)", "what": "A dielectric film's permittivity, and the inverse capacitance of its ideal interface, calculated in r²SCAN+rVV10", "check_against_measurements": "The interface capacitance from this method failed its check against measurements, so it is only an ideal, abrupt interface's and shouldn't be taken for a real device's. On six measured capacitors it did worse than guessing, being about 60 m²/F too low for two of amorphous Al₂O₃, for which sapphire stood in, and from 7 too low to 9 too high for the others. The permittivities were far better than guessing, but also missed the bars that were set beforehand: the static one through a few crystals with soft modes, and the electronic one narrowly.", "cell": {"method": "Both lattices are from r²SCAN+rVV10 in VASP, and the electrode is strained to fit the film. This is the pair's smallest fit, whose faces needn't be those that would grow. The learned potential PET-MAD, with D3's dispersion, relaxed 32 placings and chose the endings and how the two lie. r²SCAN+rVV10 in our DFT code then relaxed the stack to 0.01 eV/Å, within any symmetry that it nearly had, and with the electrode's last 3 Å held where that potential left it. The DFT runs have no spin. It wasn't searched for unstable modes, and nothing tests whether the two would react.", "film": {"bulk_lattice_lengths_A": [4.927, 4.927, 5.651], "atoms": 45, "thickness_between_outer_atoms_A": 19.5, "plane_at_the_interface_before_relaxing": "2 O"}, "electrode": {"bulk_lattice_lengths_A": [3.935, 3.935, 3.935], "atoms": 20, "thickness_between_outer_atoms_A": 8.9, "plane_at_the_interface_before_relaxing": "4 Pt", "strain_in_the_plane": "+2.2% and +1.5%"}, "shortest_distance_across": "1.99 Å, from the electrode's Pt to the film's O"}, "definitions": "The permittivity is along the film's normal. For a film of thickness t, 1/C per area is t/(ε ε₀) plus this one interface's inverse capacitance, and a capacitor's other interface adds its own. t counts from where the film would begin if all its atoms had the density of its middle, and each Å by which that plane is moved into the film adds 11.29/ε m²/F. A negative value only means that the film acts thinner than t. The added oxide thickness is the same quantity in Å of SiO₂. The electrode's imperfect screening is included. A small part of that, the Fermi level's rise within its bands, was worked out from its levels outside the program. Here t counts from 1.20 Å above the electrode's highest atom. Our DFT code's own output counts t from the input's dielectric_boundary, midway between the two sides, and lacks that small part, so it prints another value.", "with_relaxed_ions": {"method": "r²SCAN+rVV10, on 5×5 k-points with 0.15 eV of Gaussian smearing. A charged sheet over the film draws in 3×10¹² electrons per cm², and the values come from a straight line through the potential's change in the film. The ions relax in its field, at 0 K, with the film free along its normal and in shear but clamped in its plane. Constant forces cancel those that the first relaxation left.", "program": "Our DFT code (PAW, 500 eV)", "known_error": "The permittivity was a median of 4% from measurements at room temperature, on 39 crystals, but four of the five measured above 30 came out 18 to 110% too high. The inverse capacitance failed its check, and in trials on about 40 stacks a thicker film, a tighter relaxation or an electrode's finer k-mesh moved it by up to 0.8 m²/F, but for one that then fell into another structure.", "errors_from_the_lines_bend_and_any_leak_alone": {"permittivity": 0.03, "inverse_capacitance_m2_per_F": 0.1}, "static_permittivity": 6.43, "inverse_interface_capacitance_m2_per_F": -1.1, "added_oxide_thickness_A": -0.4}, "with_frozen_ions": {"method": "r²SCAN+rVV10, on 5×5 k-points with 0.15 eV of Gaussian smearing. A charged sheet over the film draws in 3×10¹² electrons per cm², and the values come from a straight line through the potential's change in the film. The ions are frozen.", "program": "Our DFT code (PAW, 500 eV)", "known_error": "The permittivity was 5% too high on average, against 36 measured crystals. This inverse capacitance wasn't compared with measurements. A k-mesh twice as fine moved it by up to 0.3 m²/F on ten electrodes. VASP repeated it within 0.5 on five of the six stacks that had a value in both codes.", "errors_from_the_lines_bend_and_any_leak_alone": {"permittivity": 0.01, "inverse_capacitance_m2_per_F": 0.2}, "electronic_permittivity": 2.99, "inverse_interface_capacitance_m2_per_F": -2.8, "added_oxide_thickness_A": -1.0}, "bulk_crystal": {"method": "The dielectric response of the film's bulk crystal in r²SCAN+rVV10, along the film's normal, at 0 K and in a fixed cell", "program": "our DFT code", "known_error": "Against measurements, the electronic value was 5% too high on average (41 crystals). The static one was a median of 5% off (43), but up to 60% too high where a mode is soft, and over three times too high in rutile.", "pressure_at_this_lattice_GPa": -0.1, "static_permittivity": 6.02, "electronic_permittivity": 2.99}, "structure": {"about": "As relaxed above. The first 45 atoms are the film's.", "cell_in_the_plane_A": [[4.927, 0.0], [0.0, 5.651]], "symbols": "O Ge O O O Ge Ge O O O Ge O O O Ge Ge O O O Ge O O O Ge Ge O O O Ge O O O Ge Ge O O O Ge O O O Ge Ge O O Pt Pt Pt Pt Pt Pt Pt Pt Pt Pt Pt Pt Pt Pt Pt Pt Pt Pt Pt Pt", "positions_A": "3.34 0.40 36.33; 4.03 1.75 35.45; 3.86 3.23 36.35; 0.75 1.32 35.08; 1.60 4.28 34.95; 3.24 4.56 35.41; 0.79 5.53 34.05; 4.09 4.92 33.89; 3.32 2.16 33.90; 1.46 0.38 32.53; 2.53 1.78 32.42; 1.64 3.24 32.06; 3.66 1.35 31.16; 4.33 4.24 30.72; 1.06 3.75 30.49; 3.52 -0.02 30.06; 1.88 5.11 29.77; 1.24 2.33 29.48; 4.13 0.50 28.51; 0.22 1.87 28.15; 4.17 3.27 27.78; 1.26 1.37 26.83; 1.88 4.24 26.47; 3.54 3.76 26.24; 1.07 -0.02 25.79; 4.34 5.15 25.55; 3.73 2.36 25.20; 1.69 0.48 24.24; 2.69 1.88 23.89; 1.70 3.28 23.55; 3.71 1.39 22.56; 4.34 4.27 22.24; 1.06 3.76 22.00; 3.53 -0.01 21.52; 1.88 5.13 21.28; 1.25 2.35 20.98; 4.15 0.48 19.97; 0.24 1.87 19.65; 4.18 3.30 19.34; 1.34 1.38 18.39; 1.94 4.32 17.84; 3.58 3.74 17.77; 1.22 0.15 17.14; 4.42 5.15 17.03; 3.90 2.30 16.85; 0.81 5.07 6.00; 4.10 2.24 8.24; -0.01 0.83 10.43; 0.81 5.06 12.57; 4.07 5.08 14.86; 0.81 2.25 6.00; 4.10 5.07 8.24; 4.92 3.64 10.40; 0.79 2.21 12.64; 4.04 2.26 14.87; 3.28 0.83 6.00; 1.64 3.66 8.24; 2.45 2.24 10.44; 3.26 0.82 12.64; 1.60 0.79 14.91; 3.28 3.66 6.00; 1.64 0.83 8.24; 2.47 5.07 10.41; 3.31 3.66 12.60; 1.60 3.62 14.77"}, "run_times": ["structure search with the learned potential PET-MAD and D3 (65 atoms): 166 s on 16 vCPUs (Intel Xeon).", "r²SCAN+rVV10 relaxation of the stack in our DFT code (65 atoms): 193 s on 16 vCPUs (AMD EPYC).", "r²SCAN+rVV10 gating of the stack with frozen ions in our DFT code (65 atoms): 323 s on 16 vCPUs (AMD EPYC).", "r²SCAN+rVV10 gating of the stack with relaxed ions in our DFT code (65 atoms): 1,427 s on 16 vCPUs (AMD EPYC).", "r²SCAN+rVV10 dielectric response of the bulk crystal in our DFT code (9 atoms): 50 s on 16 vCPUs (AMD EPYC)."]}